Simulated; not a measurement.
{"formula": "Hf2RhIrAs2", "space_group": "Pm", "property": "point defect", "of": {"defect": "Ge on As's site", "site": ["As", "1b", 0.6249, 0.5, 0.3752]}, "method": {"name": "r²SCAN supercell at one k-point, searched from several starting structures in PBEsol, corrected for its size, and set against HSE06's band edges", "program": "VASP 6.6.1, with our DFT code for the band edges and the permittivity, and pydefect 0.10.1 for the correction", "known_error": "Twenty-four acceptors' levels were 0.26 eV from measured ones on average, and mostly too deep; formation energies were 0.5 eV off for Schottky and Frenkel pairs, nearly all in halides, and a like calculation of neutral oxygen vacancies was 0.8 eV off."}, "notes": ["This method can miss carriers that trap themselves on low-spin Co in its oxides, so it may miss one on Ir and Rh here, and a shallow level may in truth be deep.", "Only the nearest neighbours are listed, so longer bonds may be left out.", "The remaining notes are on the crystal's structure and ground state.", "The ground state's band edges weren't searched for again with spin–orbit coupling, so its gap with that may be too wide. The ground state's two gaps alone don't show whether spin–orbit coupling has inverted the bands."], "caution": "The crystal's structure or ground state is in some doubt; see the notes after the results.", "structure": {"cell": {"a": 7.436, "b": 4.293, "c": 14.236, "beta": 100.03}, "sites": [["Hf", "1a", 0, 0, 0], ["Hf", "1a", 0.2478, 0, 0.7499], ["Hf", "1a", 0.4981, 0, 0.5008], ["Hf", "1a", 0.7495, 0, 0.2484], ["Hf", "1b", 0.0023, 0.5, 0.5011], ["Hf", "1b", 0.2491, 0.5, 0.2484], ["Hf", "1b", 0.5, 0.5, 0.0011], ["Hf", "1b", 0.7522, 0.5, 0.7512], ["Rh", "1a", 0.1869, 0, 0.5631], ["Rh", "1a", 0.6876, 0, 0.0611], ["Rh", "1a", 0.9374, 0, 0.8135], ["Rh", "1b", 0.1862, 0.5, 0.0614], ["Ir", "1a", 0.4377, 0, 0.3128], ["Ir", "1b", 0.438, 0.5, 0.8132], ["Ir", "1b", 0.6882, 0.5, 0.5628], ["Ir", "1b", 0.9372, 0.5, 0.3131], ["As", "1a", 0.125, 0, 0.3754], ["As", "1a", 0.3744, 0, 0.124], ["As", "1a", 0.6254, 0, 0.8753], ["As", "1a", 0.8756, 0, 0.6258], ["As", "1b", 0.1244, 0.5, 0.8752], ["As", "1b", 0.3746, 0.5, 0.6255], ["As", "1b", 0.6249, 0.5, 0.3752], ["As", "1b", 0.8745, 0.5, 0.1241]], "relaxed_in": "r²SCAN", "starting_structure": "a calculated one from the Open Quantum Materials Database"}, "values": {"host_band_gap_eV": 0.56, "stable_charges": [0, -1], "transition_levels": [{"charges": "0/-1", "above_valence_band_eV": 0.01, "below_conduction_band_eV": 0.55, "kind": "shallow acceptor"}], "formation_energy_with_fermi_level_at_valence_band_top_eV": {"0": 0.3, "-1": 0.32}, "formation_energy_with_fermi_level_in_mid_gap_eV": 0.04, "growth_for_these_energies": {"favours_the_defect": "most", "chemical_potentials_from_elements_at_0_K_eV": {"Ge": -0.2, "As": -0.52}, "in_equilibrium_with": ["solid HfIrAs (structure by analogy)", "solid HfIrGe from the Materials Project"]}}, "ground_state": {"method": "r²SCAN", "program": "our DFT code", "energy_above_hull_meV_per_atom": 0, "magnetic_order": "none"}, "notes_on_the_results": {"notes": ["Charges from +1 to −1 were calculated, in a supercell of 96 atoms whose images lie 11.4 Å apart. There, at one mean-value k-point, away from Γ, VASP relaxed nine defect structures with PBEsol, and then, with r²SCAN, the best at each charge that the defect held. A relaxation stops, often at its first step in the second functional, once it is predicted to gain under 4 meV more in the first or 8 meV in the second, and that gain is counted. One that runs out of steps may have up to 50 meV left. The size correction (after Kumagai and Oba) uses a static permittivity of 20, from our DFT code's perturbation theory with r²SCAN. That functional gives this crystal a direct gap of only 0.24 eV, so the permittivity is a rough one, from a coarse k-mesh that avoids the points of high symmetry. Of three sites it is on the one that is lowest at a charge of −1, by 0.15 and 0.21 eV in PBEsol. Its other charges were started only there, and on another site its levels may differ. Of the eight sites that As has, only three were calculated.", "Aligned by the mean electrostatic potential, HSE06's valence-band top lies 0.16 eV below r²SCAN's, and its conduction-band bottom 0.18 eV above r²SCAN's, whose gap is 0.22 eV with the supercell's settings. These values leave out spin–orbit coupling, which narrows the ground state's gap by 0.08 eV. Unless it is said below, a deep level stays put while those edges move, so its depth changes by that edge's shift.", "The level (0/−1) is shallow: no deeper state of its hole was found by a search that began in PBEsol, and a hydrogen-like model with a calculated band mass of 0.41 free-electron masses binds it by roughly 0.014 eV.", "At a charge of −1, it has 4 Ir at 2.64 Å and 6 Hf at 3.03 Å, where As had 4 Ir at 2.63 Å and 6 Hf at 3.05 Å.", "With the Fermi level less than 0.25 eV below the conduction-band bottom its energy is below zero, so it would form until it had pushed the Fermi level back.", "The remaining notes are on the crystal's structure and ground state.", "In r²SCAN, a gap as narrow as this crystal's is often half the real one, or less."]}, "run_times": {"this_property": ["Our DFT code, r²SCAN single point (24 atoms, 24 k-points): 35 s on 4 vCPUs (AMD EPYC).", "Our DFT code, HSE06 single point with band energies, 2 runs (24 atoms, 40 k-points): 13 min (bands at 5 k-points) and 13 min (bands at 2 k-points) on 32 vCPUs (AMD EPYC).", "Our DFT code, r²SCAN single point with band energies (24 atoms, 40 k-points, bands at 4 k-points): 55 s on 4 vCPUs (AMD EPYC).", "Our DFT code, r²SCAN DFPT permittivity and Born charges with their ground state (24 atoms, 18 k-points): 15 min on 16 vCPUs (AMD EPYC).", "Our DFT code, r²SCAN DFPT Γ-point phonons with their ground state (24 atoms, 18 k-points): 3.0 h on 16 vCPUs (AMD EPYC).", "pydefect, finite-size charge corrections, 8 runs: 3 s each on 4 vCPUs (AMD EPYC), summing to 24 s.", "Its runs, timed or not, include those on the perfect crystal, and any on an element, but not those behind its hull of competing phases."]}}